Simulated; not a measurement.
{"material": "amorphous Si₃N₄", "defect": "interstitial H", "method": "These results are calculated by density functional theory, in the hybrid HSE06 unless a key names another functional. The film is modelled by 6 periodic cells, with no surface, which were chosen from 32 for a low energy, a wide gap and few dangling bonds. First learned NEP potentials quenched them from the melt at about 20 K/ps and a chosen density, with springs against gas molecules, and the learned PET-MAD-S 1.6 annealed those. r²SCAN then aged each by keeping whichever of over 100 local disturbances lowered it, and r²SCAN+rVV10 relaxed it to zero stress. Plain r²SCAN then relaxed its atoms once more. Each site is a random hollow of a cell. The film only relaxes about the defect, and isn't melted or annealed with it, so an impurity that was there during growth may be bonded otherwise. The search can move the defect by a bond or more, and to another place at each charge. Our plane-wave PAW DFT code relaxed each charge at fixed volume and spin, first in r²SCAN (500 eV) from distorted starts and from the neighbouring charges' structures, and then in HSE06 (450 eV) from the best of those, at Γ. Spin–orbit coupling and zero-point motion are left out. Charged cells have Kumagai and Oba's correction, and vertical levels that of Gake et al., both in our own code, with the film's dielectric constants from perturbation theory in r²SCAN, at Γ in one to three of its cells.", "known_error": "In our tests, mostly on vacancies, H and main-group guests in oxides and nitrides, a site's thermodynamic level in HSE06 moved by 0.05 eV in VASP at the same structures (root mean square), by 0.2 in a cell four times as large, and by 0.2 with 60% more starts, which moved a mean of six sites by 0.1. Most hardly moved, and a few by 1 eV or more. Those starts moved HSE06's vertical levels by 0.4 eV, and formation energies in both HSE06 and r²SCAN by 0.2, apart from two sites in Si₃N₄. Where we compared them, HSE06's gaps of such cells lay from about 1.5 eV under measured ones (SiO₂ and AlN) to about 1 over (Nb₂O₅), so whether a level near an edge is in a real film's gap isn't settled.", "check_against_measurements": "We found no measured level of an identified defect in an amorphous nitride. In HSE06, eleven vertical levels in amorphous oxides were 0.9 eV from measured absorption, photoemission and detrapping energies (root mean square), which misses our bar of 0.6, though an absorption also has the attraction that these leave out. The error in a change was 1.2 eV, against 2.1 for predicting none. HSE06's thermodynamic levels in two silicate glasses failed against redox potentials in melts: under 80% of pairs were in order, and changes were worse than predicting none. A melt compensates each charge and these cells don't, and the errors follow the defect's charge, by about 1 eV for each unit.", "definitions": "A level is the Fermi level at which two relaxed charges are equal in energy, whatever barrier lies between them. A vertical level keeps the atoms of its first charge, and has no attraction between electron and hole. Each method's edges are its own highest filled and lowest empty levels of the same cell with nothing added. They can be tail states, and they and the film's own traps can lie on the miscoordinated atoms that a fast quench leaves. U is the level at which a charge gains an electron less that at which it loses one. It is given only at sites where every carrier is on or beside the defect, so its mean needn't be the difference of the mean levels. A carrier counts as spread if under about half of it lies in a sphere of 15 atoms' volume. So small a cell can't hold a shallow, hydrogen-like state. A state with no unpaired electron is spin-restricted. Each method has its own state of each charge, which is the lowest that it found, except that one with a spread carrier has to be 0.7 eV lower to count, and one with a carrier trapped elsewhere 0.5 eV. Charges that weren't tried can be lower, as the film itself can trap further carriers. A bond is any contact within 0.45 Å of the covalent radii's sum that no third atom bridges at over 80°. Formation energies have the Fermi level at the method's own valence edge, and exchange atoms with H₂ molecules. They leave out what the glass itself gained, where undoing the defect shows a gain. An atom's spin or share is that in its Voronoi cell.", "charges_tried": ["+1", "0", "−1"], "site": "2 of 12", "place_angstrom": [2.97, 2.29, 5.93], "the_host_cells_atoms_by_number_of_bonds_in_r2scan": {"N": {"2": 1, "3": 60, "4": 3}, "Si": {"4": 46, "5": 2}}, "structure_before_relaxing_made_from_the_r2scan_host": {"lattice_angstrom": [[10.619, -0.158, -0.106], [-0.158, 10.69, -0.141], [-0.106, -0.141, 10.479]], "positions_angstrom": {"N1": [0.55, 4.46, 7.62], "N2": [4.6, 6.64, 1.6], "N3": [0.06, 0.04, 9.48], "N4": [8.17, 7.61, 5.54], "N5": [5.01, 1.41, 7.91], "N6": [9.99, 6.92, 7.73], "N7": [3.79, 0.19, 2.84], "N8": [1.54, 6.43, 2.78], "N9": [5.34, 2.45, 2.53], "N10": [9.63, 4.79, 9.61], "N11": [8.57, 9.39, 0.23], "N12": [2.85, 2.61, 3.83], "N13": [8.96, 4.4, 1.33], "N14": [6.06, 8.9, 1.23], "N15": [9.39, 5.34, 3.94], "N16": [0.97, 1.73, 7.36], "N17": [8.9, 1.53, 7.37], "N18": [7.3, 2.91, 9.3], "N19": [1.65, 4.62, 5.12], "N20": [2.07, 8.1, 8.61], "N21": [0.48, 9.07, 1.73], "N22": [0.34, 3.34, 2.8], "N23": [2.88, 5.61, 7.9], "N24": [4.03, 3.67, 6.18], "N25": [1.42, 6.94, 6.08], "N26": [4.28, 9.87, 5.14], "N27": [3.47, 9.45, 0.34], "N28": [5.15, 1.53, 4.97], "N29": [1.36, 10.52, 4.1], "N30": [-0.05, 8.21, 4.43], "N31": [8.09, 2.64, 3.16], "N32": [10.11, 2.69, 4.92], "N33": [9.4, 1.93, 0.3], "N34": [3.03, 3.09, 8.62], "N35": [6.72, 2.96, 6.47], "N36": [8.3, 8.12, 2.8], "N37": [1.63, 1.11, 1.49], "N38": [6.93, 7.29, 7.66], "N39": [3.98, 5.3, 3.74], "N40": [2.85, 8.22, 4.15], "N41": [4.43, 7.19, 9.51], "N42": [4.89, 9.41, 8.45], "N43": [5.58, 4.73, 8.1], "N44": [5.77, 7.71, 4.06], "N45": [2.2, 6.57, 0.4], "N46": [4.1, 1.62, 0.25], "N47": [9.72, 0.06, 5.54], "N48": [6.36, 5.55, 5.37], "N49": [7.35, 0.08, 9.34], "N50": [6.81, -0.2, 6.52], "N51": [6.74, 5.3, 2.7], "N52": [0.83, 9.57, 6.78], "N53": [9.88, 0.44, 2.74], "N54": [7.0, 0.95, 1.13], "N55": [2.98, 3.95, 1.55], "N56": [4.83, 7.48, 6.45], "N57": [7.17, 5.92, -0.07], "N58": [9.87, 6.99, 0.83], "N59": [8.34, 4.55, 7.32], "N60": [5.41, 4.22, 0.36], "N61": [8.78, 9.35, 7.65], "N62": [2.68, 0.18, 8.81], "N63": [6.59, 10.54, 3.47], "N64": [0.72, 2.88, 10.04], "Si65": [0.19, 9.79, 5.16], "Si66": [4.62, 8.1, 0.63], "Si67": [0.58, 10.62, 2.52], "Si68": [3.36, 0.32, 1.18], "Si69": [1.91, 2.86, 2.38], "Si70": [5.16, 2.37, 6.41], "Si71": [6.01, 0.01, 8.06], "Si72": [3.22, 4.07, 4.69], "Si73": [8.54, 7.73, 7.23], "Si74": [5.89, 0.03, 5.09], "Si75": [6.84, 1.52, 2.72], "Si76": [4.31, 8.19, 5.04], "Si77": [7.69, 1.59, 10.31], "Si78": [8.51, -0.06, 6.72], "Si79": [5.98, 5.63, 1.19], "Si80": [5.6, 5.83, 3.87], "Si81": [3.21, 9.35, 9.07], "Si82": [0.13, 4.29, 4.31], "Si83": [1.45, 7.29, 4.33], "Si84": [6.7, 8.83, 2.92], "Si85": [3.69, 1.57, 9.02], "Si86": [9.71, 1.98, 3.33], "Si87": [8.93, 9.93, 9.21], "Si88": [9.95, 3.58, 0.15], "Si89": [8.23, 4.39, 2.87], "Si90": [1.65, 5.39, 6.66], "Si91": [4.47, 3.08, 1.15], "Si92": [3.94, 4.32, 7.79], "Si93": [1.3, 3.11, 8.44], "Si94": [10.22, 1.64, 6.21], "Si95": [6.99, 10.07, 0.37], "Si96": [4.25, 1.71, 3.57], "Si97": [9.39, 8.5, 1.46], "Si98": [3.05, 5.73, 2.02], "Si99": [9.09, 7.19, 4.14], "Si100": [6.51, 7.19, 5.89], "Si101": [0.37, 1.46, 0.15], "Si102": [1.14, 0.17, 8.07], "Si103": [8.85, 5.76, 0.32], "Si104": [7.93, 2.86, 7.65], "Si105": [2.77, 6.66, 9.3], "Si106": [0.94, 7.31, 1.36], "Si107": [5.31, 7.75, 8.09], "Si108": [6.71, 4.64, 6.7], "Si109": [2.96, 9.94, 4.0], "Si110": [6.38, 4.36, 9.57], "Si111": [0.9, 7.96, 7.35], "Si112": [9.78, 5.19, 8.0], "H113": [2.97, 2.29, 5.93]}}, "gap_in_hse06_ev": 4.48, "gap_in_r2scan_ev": 3.59, "levels": [{"charges": "+1/0", "above_valence_edge_in_hse06_ev": 3.19, "below_conduction_edge_in_hse06_ev": 1.29, "above_valence_edge_in_r2scan_ev": 2.5, "notes_on_hse06": ["Here a carrier lies mainly on the film's atoms beyond the defect's first neighbours at charge 0, in a trap that the film has anyway or that the defect made."]}, {"charges": "0/−1", "above_valence_edge_in_hse06_ev": 2.16, "below_conduction_edge_in_hse06_ev": 2.32, "above_valence_edge_in_r2scan_ev": 1.63, "notes_on_hse06": ["Here a carrier lies mainly on the film's atoms beyond the defect's first neighbours at charge 0, in a trap that the film has anyway or that the defect made."]}, {"charges": "+1/−1", "above_valence_edge_in_hse06_ev": 2.67, "below_conduction_edge_in_hse06_ev": 1.8, "above_valence_edge_in_r2scan_ev": 2.07}], "states_in_hse06": [{"charge": "+1", "unpaired_electrons": 0, "carriers": "on or beside the defect", "lowest_of_the_charges_tried_at_fermi_levels": "below 2.67 eV", "formation_energy_in_hse06_ev": -1.83, "formation_energy_in_r2scan_ev": -1.15, "correction_included_in_hse06_ev": 0.24, "bonds_of_the_added_H": "N at 1.03 Å", "unpaired_electrons_tried_in_either_method": [0], "starts": {"HSE06": 1, "r²SCAN": 23}, "largest_force_ev_per_angstrom": 0.023, "relaxed_positions_of_atoms_that_moved_over_0.15_angstrom": {"H113": [2.25, 2.04, 4.49]}}, {"charge": "0", "unpaired_electrons": 1, "carriers": "some trapped elsewhere in the film", "formation_energy_in_hse06_ev": 1.36, "formation_energy_in_r2scan_ev": 1.35, "bonds_of_the_added_H": "N at 1.03 Å", "atoms_with_most_spin": [{"atom": "Si95", "spin": 0.53, "from_the_added_atom_angstrom": 6.8, "bonds": "N at 1.76, N at 1.76, N at 1.78, N at 2.12 Å"}], "other_minima": [{"uncorrected_energy_over_this_in_hse06_ev": 1.41, "unpaired_electrons": 1}], "unpaired_electrons_tried_in_either_method": [1], "starts": {"HSE06": 2, "r²SCAN": 26}, "largest_force_ev_per_angstrom": 0.014, "relaxed_positions_of_atoms_that_moved_over_0.15_angstrom": {"N14": [6.03, 8.82, 1.41], "N49": [7.44, 0.19, 9.19], "Si95": [6.81, 9.93, 0.29], "H113": [2.26, 2.03, 4.48]}}, {"charge": "−1", "unpaired_electrons": 0, "lowest_of_the_charges_tried_at_fermi_levels": "above 2.67 eV", "formation_energy_in_hse06_ev": 3.52, "formation_energy_in_r2scan_ev": 2.98, "correction_included_in_hse06_ev": 0.15, "bonds_of_the_added_H": "Si at 1.41 Å", "other_minima": [{"uncorrected_energy_over_this_in_hse06_ev": 0.43, "unpaired_electrons": 0}], "unpaired_electrons_tried_in_either_method": [0], "starts": {"HSE06": 2, "r²SCAN": 17}, "largest_force_ev_per_angstrom": 0.016, "relaxed_positions_of_atoms_that_moved_over_0.15_angstrom": {"N5": [5.14, 1.33, 8.09], "N12": [2.76, 2.75, 3.9], "N15": [9.24, 5.33, 3.85], "N19": [1.37, 5.1, 4.78], "N23": [2.77, 5.59, 8.28], "N24": [3.28, 4.54, 6.21], "N25": [1.66, 6.98, 6.24], "N30": [-0.04, 8.04, 4.54], "N39": [3.92, 5.4, 3.63], "Si70": [5.29, 2.17, 6.59], "Si72": [2.96, 4.37, 4.59], "Si82": [-0.03, 4.36, 4.19], "Si83": [1.46, 7.03, 4.44], "Si90": [1.87, 5.38, 6.72], "Si96": [4.15, 1.79, 3.69], "Si105": [2.78, 6.75, 9.43], "H113": [4.12, 2.95, 6.61]}}]}